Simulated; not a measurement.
{"formula": "Ca5PbSe6", "space_group": "C2/m", "property": "orbital make-up of the electronic states", "method": {"name": "r²SCAN+rVV10, with Löwdin's projections of the states", "program": "our DFT code", "known_error": "In our tests on 61 crystals, our DFT code and VASP agreed within 0.05 eV on a centre and 1 point on a share nine times in ten, but another choice of orbitals often changes a share by 10 to 60% of itself, and typically moves a centre by 0.1 eV, or by 0.3 for an early metal's d and 0.7 for a metal's p."}, "notes": ["Our DFT code projects the states on free atoms' orbitals, made orthogonal by Löwdin's method, and our own script averages over energy, so counts and shares are approximate.", "A shell's centre is the mean energy of the middle 80% of its filled states, over all its element's atoms, and its marks are the means around their 10% and 90% points. Its count includes its share of the bonds, so a formally empty shell has one too.", "Energies are from the valence-band top, and states are counted down to −17 eV. A shell may have gaps between its marks, so its centre is a mean and needn't be a level. Weight in a distant band can pull a mark far out, and the centre too.", "The shares of the highest filled and the lowest empty state are means over any states that are degenerate with them. Those within 0.3 eV can differ, since a flatter band nearby can outweigh that state.", "The rest of the states lies in shells that aren't named, such as most elements' outer s, or in no orbital, as between the atoms. Most metals' empty p shells aren't projected on, so their neighbours' counts and shares take in part of that weight.", "The empty d shell of Ca is projected on for the shares, and not for the counts.", "The d shell of Ca is wide enough to take in part of the neighbours' states, so its weight in the filled states can be too high.", "These states are calculated without spin–orbit coupling, which would split Pb 6p and Se 4p.", "The remaining notes are on the crystal's structure and ground state.", "The gap in r²SCAN+rVV10 is typically 20 to 30% too narrow, by our tests."], "values": {"filled_shells": {"Pb 6s": {"electrons_per_atom": 2.0, "centre_eV": -6.44, "lower_mark_eV": -8.8, "upper_mark_eV": -0.3}, "Pb 6p": {"electrons_per_atom": 1.6, "centre_eV": null, "lower_mark_eV": null, "upper_mark_eV": -1.6}, "Se 4p": {"electrons_per_atom": 5.3, "centre_eV": -1.6, "lower_mark_eV": -2.9, "upper_mark_eV": -0.6}}, "shares_within_0.3_eV_of_the_valence_band_top_percent": {"Se 4p": 69, "Pb 6s": 16, "Ca 3d": 12, "the rest": 2}, "shares_within_0.3_eV_of_the_conduction_band_bottom_percent": {"Ca 3d": 88, "Se 4p": 2, "the rest": 10}, "shares_of_the_highest_filled_state_percent": {"Se 4p": 67, "Pb 6s": 17, "Ca 3d": 15, "the rest": 1}, "shares_of_the_lowest_empty_state_percent": {"Ca 3d": 90, "Se 4p": 1, "the rest": 10}}, "structure": {"cell": {"a": 7.299, "b": 12.64, "c": 7.293, "beta": 109.5}, "sites": [["Ca", "2a", 0, 0, 0], ["Ca", "4g", 0, 0.3358, 0], ["Ca", "4h", 0, 0.1673, 0.5], ["Pb", "2d", 0, 0.5, 0.5], ["Se", "4i", 0.2437, 0, 0.7542], ["Se", "8j", 0.2445, 0.1705, 0.2456]], "relaxed_in": "r²SCAN+rVV10", "starting_structure": "a calculated one from the Alexandria database"}, "ground_state": {"method": "r²SCAN+rVV10", "program": "our DFT code", "energy_above_hull_meV_per_atom": 13, "magnetic_order": "none"}, "notes_on_the_results": {"notes": ["Part of Pb 6p lies far down, among the s bands, which pull its lower mark down to −11.7 eV, and can pull its centre too, which comes out at −3.56 eV, so neither is given as a value."]}, "run_times": {"this_property": ["Our DFT code, r²SCAN+rVV10 single point with density of states, 2 runs (12 atoms, 4×4×4 k-mesh, 648-point k-mesh for the density of states): 65 to 69 s each on 16 vCPUs (Intel Xeon).", "Of these, the runs added for the analysis of the shells (methods run: r²SCAN+rVV10) used 18 vCPU-minutes.", "Of these, the runs added for the analysis of the band edges (methods run: r²SCAN+rVV10) used 17 vCPU-minutes.", "A calculation may also rest on runs that weren't added for it."]}}